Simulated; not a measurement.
{"material": "amorphous Sc₀.₅Si₀.₅O₁.₀₇N₀.₄₆ on AlGaAs₂", "family": "amorphous insulators on silicon, germanium and other cubic channels", "design": {"channel": "AlGaAs2", "host": "Sc", "guest": "Si", "share": 0.5, "nitrogen": 0.3}, "what": "one periodic stack of amorphous Sc₀.₅Si₀.₅O₁.₀₇N₀.₄₆ and AlGaAs₂(001), with two interfaces", "formula": "Al24Ga24Sc29As40N29O70Si29", "method": "A stack is periodic, with two abrupt interfaces on AlGaAs₂(001), and has no native oxide, interlayer, hydrogen or fixed charge. Both of the channel's faces end in Al and Ga. The insulator has just enough extra anions to take the electrons of the faces' cut bonds. The channel is an unstrained, ordered cell of eight atoms, and not a random alloy. The insulator was melted and quenched between the faces by the learned potential PET-MAD, with every mass set to 25 u, under restraints that keep the channel whole, its back bonds free of anions, the anions apart and the film unpolarised. Then r²SCAN relaxed it for up to about eight steps at one k-point, with the channel's inner planes held, and lined up the two sides by the potentials at their atoms. The insulator's edges are medians over 6 cells of the glass alone, which PET-MAD quenched and r²SCAN relaxed. They are from PBE0 with 1/ε∞ of exact exchange, in one snapshot of PET-MAD's zero-point and 300 K vibrations. The channel's edges are HSE06's at r²SCAN's lattice, with the valence edge raised as spin–orbit coupling raises r²SCAN's. The code is our DFT code, but for the channel's lattice and spin–orbit shift and the glass's ε∞, which are VASP's.", "check_against_measurements": {"summary": "This method failed its check, against internal photoemission from one group on 12 channels and photoemission from seven groups on silicon. Between channels, a change in the insulator's conduction edge over the channel's valence edge was 0.68 eV off (root mean square), where 0.5 was allowed and predicting no change gives 0.70. A change of insulator was 0.69 eV off for electrons, against 0.64, and 0.87 for holes, against 0.92. Without silica, both were about twice as far off as predicting no change. Against internal photoemission, the conduction edges of insulators other than silica lay 0.5 eV too low on silicon, on average, and 0.5 eV too high on germanium. Barriers for holes were 0.7 eV too high on average, and Al₂O₃'s and HfO₂'s on silicon 0.9 to 2.3 eV too high. Nine of the alloy channels weren't compared, SiGe among them. The channel's gap, which the barrier for electrons subtracts, is unchecked, as are the density, the permittivity and the bonds.", "properties": {}}, "caveats": ["The potential feels no long-range field, and it sets where the ions near the interface end up, and so the interface's dipole. Melting eight pairs again in r²SCAN moved their mean barriers by up to 0.7 eV, and the standard errors leave that out.", "A stack has a gap if r²SCAN gives it over 0.3 eV at its one k-point. The others are averaged in, and the mean is unsound if they are the majority.", "By our own rule, a cell is partly crystallised if its cations' strongest Bragg peak is over half a perfect crystal's. Glassy ones have 0.15 to 0.4 of it, and some lie between.", "The hybrid's gaps of these glasses can miss those of real films by about 2 eV either way. Silica's is 9.9 eV against a measured 8.9 (Afanas'ev and Stesmans, 2000)."], "this_stack": {"electron_barrier_ev": 2.125, "hole_barrier_ev": 1.763, "r2scan_gap_at_one_k_point_ev": 2.06}, "mean_of_all_stacks": {"electron_barrier_ev": 1.538, "hole_barrier_ev": 2.348, "percent_with_a_gap": 100.0}, "partly_crystallised": false, "strongest_bragg_peak_of_the_cations": 0.19, "mean_atom_of_the_channel_faces": {"bonds_to_insulator_anions": 1.812, "bonds_to_insulator_cations": 0.188, "bonds_along_the_face": 0.0, "share_with_under_four_bonds": 0.188}, "largest_force_left_ev_angstrom": 0.076, "quench_ps": 14.1, "structure_from_learned_potential": {"lattice_angstrom": [[11.347, 0.0, 0.0], [0.0, 11.347, 0.0], [0.0, 0.0, 32.222]], "sites_fractional": [["Al", 0.9849, 0.9806, 0.4258], ["Ga", 0.3037, 0.2789, 0.4481], ["Al", 0.0124, 0.5343, 0.4534], ["Ga", 0.2404, 0.7272, 0.4442], ["Al", 0.5384, 0.018, 0.4407], ["Ga", 0.7407, 0.2312, 0.4374], ["Al", 0.5053, 0.4995, 0.4383], ["Ga", 0.7146, 0.7266, 0.429], ["As", 0.131, 0.3813, 0.408], ["As", 0.3869, 0.1286, 0.4004], ["As", 0.1381, 0.8691, 0.3957], ["As", 0.3747, 0.6239, 0.3966], ["As", 0.6301, 0.372, 0.3954], ["As", 0.8826, 0.1349, 0.3924], ["As", 0.623, 0.8809, 0.3906], ["As", 0.8828, 0.6242, 0.3975], ["Al", 0.0152, 0.2638, 0.354], ["Ga", 0.2567, 0.0063, 0.3534], ["Al", 0.0015, 0.7504, 0.3518], ["Ga", 0.2463, 0.4971, 0.355], ["Al", 0.5017, 0.2502, 0.3521], ["Ga", 0.7547, 0.0028, 0.3496], ["Al", 0.4959, 0.7494, 0.3512], ["Ga", 0.7556, 0.5002, 0.3526], ["As", 0.1246, 0.125, 0.3081], ["As", 0.3754, 0.375, 0.3081], ["As", 0.1246, 0.625, 0.3081], ["As", 0.3754, 0.875, 0.3081], ["As", 0.6246, 0.125, 0.3081], ["As", 0.8754, 0.375, 0.3081], ["As", 0.6246, 0.625, 0.3081], ["As", 0.8754, 0.875, 0.3081], ["Al", 0.0, 0.0, 0.2641], ["Ga", 0.25, 0.25, 0.2641], ["Al", 0.0, 0.5, 0.2641], ["Ga", 0.25, 0.75, 0.2641], ["Al", 0.5, 0.0, 0.2641], ["Ga", 0.75, 0.25, 0.2641], ["Al", 0.5, 0.5, 0.2641], ["Ga", 0.75, 0.75, 0.2641], ["As", 0.1246, 0.375, 0.2201], ["As", 0.3754, 0.125, 0.2201], ["As", 0.1246, 0.875, 0.2201], ["As", 0.3754, 0.625, 0.2201], ["As", 0.6246, 0.375, 0.2201], ["As", 0.8754, 0.125, 0.2201], ["As", 0.6246, 0.875, 0.2201], ["As", 0.8754, 0.625, 0.2201], ["Al", 0.0, 0.25, 0.1761], ["Ga", 0.25, 0.0, 0.1761], ["Al", 0.0, 0.75, 0.1761], ["Ga", 0.25, 0.5, 0.1761], ["Al", 0.5, 0.25, 0.1761], ["Ga", 0.75, 0.0, 0.1761], ["Al", 0.5, 0.75, 0.1761], ["Ga", 0.75, 0.5, 0.1761], ["As", 0.1246, 0.125, 0.1321], ["As", 0.3754, 0.375, 0.1321], ["As", 0.1246, 0.625, 0.1321], ["As", 0.3754, 0.875, 0.1321], ["As", 0.6246, 0.125, 0.1321], ["As", 0.8754, 0.375, 0.1321], ["As", 0.6246, 0.625, 0.1321], ["As", 0.8754, 0.875, 0.1321], ["Al", 0.9982, 0.9991, 0.0877], ["Ga", 0.25, 0.2499, 0.0885], ["Al", 0.0004, 0.5045, 0.0873], ["Ga", 0.2567, 0.7453, 0.0872], ["Al", 0.4993, 0.0037, 0.0864], ["Ga", 0.7459, 0.2518, 0.088], ["Al", 0.4995, 0.5069, 0.0876], ["Ga", 0.7567, 0.7435, 0.0862], ["As", 0.1244, 0.374, 0.0458], ["As", 0.3839, 0.1463, 0.0415], ["As", 0.1233, 0.8684, 0.0456], ["As", 0.3947, 0.6364, 0.0396], ["As", 0.6239, 0.3855, 0.0429], ["As", 0.8796, 0.1346, 0.043], ["As", 0.6234, 0.8646, 0.0436], ["As", 0.892, 0.6341, 0.0375], ["Al", 0.9854, 0.2783, 0.9964], ["Ga", 0.2663, 0.9904, 0.0117], ["Al", 0.0659, 0.7242, 0.9907], ["Ga", 0.2566, 0.5034, 0.0077], ["Al", 0.4767, 0.3079, 0.9927], ["Ga", 0.7288, 0.0193, 0.0112], ["Al", 0.4961, 0.7957, 0.9845], ["Ga", 0.7946, 0.4658, 0.0059], ["O", 0.9338, 0.0206, 0.8147], ["Si", 0.6692, 0.9617, 0.7339], ["O", 0.0778, 0.3826, 0.694], ["Sc", 0.4853, 0.3804, 0.8209], ["Si", 0.061, 0.8807, 0.9036], ["O", 0.9256, 0.8105, 0.536], ["O", 0.6211, 0.5986, 0.4522], ["Sc", 0.006, 0.1582, 0.8628], ["Sc", 0.2534, 0.4689, 0.7022], ["O", 0.034, 0.265, 0.4981], ["N", 0.0636, 0.0091, 0.7382], ["Sc", 0.4007, 0.4114, 0.5341], ["Si", 0.5656, 0.127, 0.9368], ["O", 0.0423, 0.1658, 0.5959], ["Sc", 0.3526, 0.2774, 0.6235], ["O", 0.6931, 0.8666, 0.6047], ["O", 0.7571, 0.9751, 0.5232], ["O", 0.5553, 0.2968, 0.7706], ["N", 0.9051, 0.4893, 0.4954], ["N", 0.4617, 0.9055, 0.6285], ["N", 0.9253, 0.3681, 0.5613], ["O", 0.4678, 0.7227, 0.8536], ["Sc", 0.6799, 0.1287, 0.5253], ["Sc", 0.743, 0.5017, 0.6855], ["Sc", 0.7605, 0.0463, 0.6265], ["N", 0.9219, 0.5439, 0.7215], ["O", 0.0825, 0.3199, 0.815], ["Sc", 0.3005, 0.8864, 0.5965], ["Si", 0.9145, 0.3349, 0.5096], ["Sc", 0.8635, 0.7906, 0.5918], ["N", 0.3365, 0.624, 0.709], ["Si", 0.886, 0.4005, 0.9169], ["O", 0.3718, 0.4068, 0.9666], ["N", 0.1915, 0.2306, 0.7479], ["N", 0.6389, 0.8954, 0.8537], ["Sc", 0.2761, 0.9165, 0.8293], ["O", 0.0575, 0.5737, 0.5606], ["N", 0.8807, 0.3726, 0.9701], ["O", 0.7026, 0.672, 0.7158], ["Si", 0.0386, 0.0288, 0.6103], ["O", 0.9096, 0.9187, 0.4642], ["O", 0.9127, 0.8554, 0.7007], ["O", 0.7229, 0.3408, 0.7074], ["O", 0.5701, 0.2588, 0.9546], ["O", 0.3708, 0.8824, 0.989], ["Si", 0.5279, 0.1538, 0.772], ["O", 0.9062, 0.974, 0.6034], ["N", 0.2269, 0.7192, 0.6072], ["Sc", 0.4962, 0.0203, 0.6773], ["O", 0.4856, 0.3228, 0.5783], ["Sc", 0.1376, 0.2397, 0.5499], ["Si", 0.3688, 0.1187, 0.536], ["O", 0.9873, 0.7442, 0.6281], ["N", 0.1427, 0.8015, 0.6905], ["Sc", 0.3562, 0.1777, 0.8736], ["Si", 0.0598, 0.9993, 0.7894], ["O", 0.7942, 0.2649, 0.493], ["Sc", 0.02, 0.3959, 0.7556], ["Si", 0.598, 0.2841, 0.6085], ["N", 0.2913, 0.782, 0.495], ["Si", 0.6188, 0.7624, 0.7432], ["O", 0.9422, 0.2402, 0.7405], ["O", 0.3022, 0.1521, 0.579], ["O", 0.9733, 0.8267, 0.8648], ["Si", 0.9959, 0.4972, 0.6791], ["Sc", 0.2302, 0.7131, 0.7403], ["N", 0.0207, 0.025, 0.9086], ["O", 0.6605, 0.0898, 0.76], ["O", 0.6432, 0.0419, 0.9658], ["N", 0.165, 0.082, 0.8166], ["O", 0.9125, 0.2818, 0.8894], ["O", 0.4268, 0.3363, 0.8852], ["Sc", 0.4445, 0.5924, 0.6602], ["Si", 0.6427, 0.5289, 0.8882], ["O", 0.1098, 0.8553, 0.8011], ["O", 0.7544, 0.7606, 0.4855], ["O", 0.5221, 0.5206, 0.9178], ["Sc", 0.2221, 0.5239, 0.6012], ["O", 0.7564, 0.4629, 0.9078], ["O", 0.6433, 0.1169, 0.4585], ["Sc", 0.8669, 0.7225, 0.7356], ["N", 0.7357, 0.8547, 0.7638], ["Si", 0.8371, 0.872, 0.5037], ["Si", 0.5748, 0.779, 0.8831], ["Si", 0.5518, 0.0197, 0.8546], ["O", 0.2782, 0.512, 0.8979], ["N", 0.4329, 0.1231, 0.7317], ["N", 0.4934, 0.1197, 0.8207], ["Sc", 0.8058, 0.8806, 0.823], ["Sc", 0.1181, 0.6026, 0.914], ["Si", 0.5563, 0.8195, 0.6008], ["O", 0.0566, 0.0198, 0.6617], ["O", 0.1079, 0.5746, 0.6587], ["N", 0.3331, 0.4551, 0.6434], ["N", 0.343, 0.577, 0.5502], ["Sc", 0.2116, 0.4853, 0.8234], ["N", 0.7048, 0.1872, 0.5887], ["O", 0.0795, 0.1965, 0.9679], ["O", 0.4904, 0.9154, 0.4754], ["Si", 0.4771, 0.64, 0.5582], ["O", 0.1419, 0.9538, 0.5903], ["Sc", 0.8456, 0.3076, 0.6136], ["Si", 0.3179, 0.2144, 0.7201], ["Si", 0.1254, 0.105, 0.9344], ["Si", 0.0431, 0.9127, 0.6985], ["O", 0.4111, 0.973, 0.8668], ["Sc", 0.7952, 0.1894, 0.7145], ["O", 0.2153, 0.0139, 0.9569], ["O", 0.5657, 0.4997, 0.689], ["N", 0.561, 0.6566, 0.6068], ["O", 0.2397, 0.3707, 0.5673], ["O", 0.6727, 0.6708, 0.885], ["N", 0.5099, 0.8118, 0.929], ["Si", 0.6653, 0.5418, 0.586], ["N", 0.6803, 0.4169, 0.6154], ["N", 0.5231, 0.2222, 0.6504], ["Si", 0.4344, 0.6768, 0.8079], ["N", 0.4817, 0.7924, 0.5512], ["O", 0.3299, 0.7692, 0.7931], ["O", 0.4236, 0.0973, 0.9319], ["O", 0.8968, 0.4591, 0.6459], ["N", 0.0594, 0.7711, 0.938], ["Si", 0.9283, 0.5176, 0.5522], ["O", 0.1247, 0.6274, 0.4712], ["O", 0.8629, 0.1759, 0.658], ["O", 0.5459, 0.684, 0.7765], ["O", 0.2029, 0.878, 0.8835], ["N", 0.5803, 0.537, 0.5394], ["N", 0.8019, 0.598, 0.5679], ["O", 0.5056, 0.1342, 0.5275], ["O", 0.4128, 0.4019, 0.4685], ["O", 0.3018, 0.296, 0.8211], ["O", 0.7018, 0.0283, 0.6889], ["Si", 0.1885, 0.2261, 0.7993], ["Sc", 0.0752, 0.1717, 0.7022], ["O", 0.29, 0.2037, 0.5029], ["Sc", 0.1883, 0.679, 0.5324], ["O", 0.1135, 0.6412, 0.8426], ["O", 0.3709, 0.3495, 0.7222], ["O", 0.343, 0.9749, 0.5355], ["O", 0.3836, 0.5396, 0.8109], ["Si", 0.1199, 0.7233, 0.645], ["Sc", 0.357, 0.9235, 0.9264], ["Sc", 0.7284, 0.5888, 0.5038], ["N", 0.549, 0.8801, 0.7205], ["O", 0.6103, 0.1099, 0.8892], ["O", 0.1892, 0.1799, 0.8963], ["O", 0.9902, 0.4954, 0.907], ["Sc", 0.5412, 0.3343, 0.7034], ["O", 0.2618, 0.1882, 0.6736], ["O", 0.6103, 0.4718, 0.8439], ["Si", 0.3972, 0.448, 0.9162], ["Si", 0.0325, 0.7502, 0.827], ["Si", 0.4065, 0.8626, 0.5104], ["O", 0.9169, 0.7313, 0.7984], ["O", 0.151, 0.5946, 0.978], ["O", 0.1616, 0.518, 0.7657]]}, "structure_after_r2scan": {"lattice_angstrom": [[11.347, 0.0, 0.0], [0.0, 11.347, 0.0], [0.0, 0.0, 32.222]], "sites_fractional": [["Al", 0.9752, 0.9779, 0.4265], ["Ga", 0.292, 0.2784, 0.4484], ["Al", 0.9973, 0.5343, 0.4534], ["Ga", 0.226, 0.7259, 0.4447], ["Al", 0.5263, 0.0148, 0.4412], ["Ga", 0.7303, 0.2275, 0.4378], ["Al", 0.4936, 0.4958, 0.438], ["Ga", 0.7035, 0.7235, 0.4294], ["As", 0.1232, 0.381, 0.4081], ["As", 0.3782, 0.1286, 0.4007], ["As", 0.1308, 0.8691, 0.3961], ["As", 0.3655, 0.625, 0.3973], ["As", 0.6233, 0.37, 0.3957], ["As", 0.8758, 0.1343, 0.3931], ["As", 0.6164, 0.88, 0.3912], ["As", 0.8733, 0.6247, 0.3974], ["Al", 0.0113, 0.2608, 0.3544], ["Ga", 0.2534, 0.0041, 0.3535], ["Al", 0.9977, 0.7483, 0.3521], ["Ga", 0.2428, 0.4952, 0.3551], ["Al", 0.4978, 0.2469, 0.3523], ["Ga", 0.7514, 0.9999, 0.3502], ["Al", 0.4917, 0.7464, 0.3516], ["Ga", 0.751, 0.497, 0.3527], ["As", 0.1246, 0.125, 0.3081], ["As", 0.3754, 0.375, 0.3081], ["As", 0.1246, 0.625, 0.3081], ["As", 0.3754, 0.875, 0.3081], ["As", 0.6246, 0.125, 0.3081], ["As", 0.8754, 0.375, 0.3081], ["As", 0.6246, 0.625, 0.3081], ["As", 0.8754, 0.875, 0.3081], ["Al", 0.0, 0.0, 0.2641], ["Ga", 0.25, 0.25, 0.2641], ["Al", 0.0, 0.5, 0.2641], ["Ga", 0.25, 0.75, 0.2641], ["Al", 0.5, 0.0, 0.2641], ["Ga", 0.75, 0.25, 0.2641], ["Al", 0.5, 0.5, 0.2641], ["Ga", 0.75, 0.75, 0.2641], ["As", 0.1246, 0.375, 0.2201], ["As", 0.3754, 0.125, 0.2201], ["As", 0.1246, 0.875, 0.2201], ["As", 0.3754, 0.625, 0.2201], ["As", 0.6246, 0.375, 0.2201], ["As", 0.8754, 0.125, 0.2201], ["As", 0.6246, 0.875, 0.2201], ["As", 0.8754, 0.625, 0.2201], ["Al", 0.0, 0.25, 0.1761], ["Ga", 0.25, 0.0, 0.1761], ["Al", 0.0, 0.75, 0.1761], ["Ga", 0.25, 0.5, 0.1761], ["Al", 0.5, 0.25, 0.1761], ["Ga", 0.75, 0.0, 0.1761], ["Al", 0.5, 0.75, 0.1761], ["Ga", 0.75, 0.5, 0.1761], ["As", 0.1246, 0.125, 0.1321], ["As", 0.3754, 0.375, 0.1321], ["As", 0.1246, 0.625, 0.1321], ["As", 0.3754, 0.875, 0.1321], ["As", 0.6246, 0.125, 0.1321], ["As", 0.8754, 0.375, 0.1321], ["As", 0.6246, 0.625, 0.1321], ["As", 0.8754, 0.875, 0.1321], ["Al", 0.9953, 0.9995, 0.0875], ["Ga", 0.2495, 0.2494, 0.089], ["Al", 0.9998, 0.503, 0.0873], ["Ga", 0.2547, 0.7455, 0.0876], ["Al", 0.4997, 0.0027, 0.0863], ["Ga", 0.7446, 0.251, 0.0877], ["Al", 0.5002, 0.5044, 0.0875], ["Ga", 0.7548, 0.7459, 0.0864], ["As", 0.1191, 0.3676, 0.0462], ["As", 0.3806, 0.1424, 0.0421], ["As", 0.1156, 0.8632, 0.0467], ["As", 0.3883, 0.6305, 0.0404], ["As", 0.6193, 0.3797, 0.0422], ["As", 0.8706, 0.1289, 0.0421], ["As", 0.6192, 0.863, 0.0424], ["As", 0.8858, 0.6309, 0.0382], ["Al", 0.9779, 0.2715, 0.9971], ["Ga", 0.2591, 0.9866, 0.014], ["Al", 0.0551, 0.7171, 0.9922], ["Ga", 0.2497, 0.4964, 0.0081], ["Al", 0.4712, 0.2972, 0.9929], ["Ga", 0.7198, 0.0166, 0.0063], ["Al", 0.482, 0.7825, 0.9878], ["Ga", 0.7884, 0.463, 0.0056], ["O", 0.9059, 0.008, 0.8161], ["Si", 0.6463, 0.9536, 0.735], ["O", 0.0587, 0.3828, 0.6938], ["Sc", 0.4574, 0.3801, 0.8234], ["Si", 0.0457, 0.8701, 0.9046], ["O", 0.9105, 0.8104, 0.5357], ["O", 0.6088, 0.5949, 0.4518], ["Sc", 0.9829, 0.1365, 0.8653], ["Sc", 0.2332, 0.4689, 0.7016], ["O", 0.0182, 0.2618, 0.4983], ["N", 0.0376, 0.0057, 0.739], ["Sc", 0.3807, 0.4085, 0.5343], ["Si", 0.5495, 0.1152, 0.9347], ["O", 0.0167, 0.1687, 0.5981], ["Sc", 0.3336, 0.2764, 0.6237], ["O", 0.6706, 0.8663, 0.6052], ["O", 0.7428, 0.9734, 0.5221], ["O", 0.5231, 0.2743, 0.7792], ["N", 0.8901, 0.4877, 0.4952], ["N", 0.4381, 0.9025, 0.6283], ["N", 0.9097, 0.3668, 0.561], ["O", 0.45, 0.7099, 0.8557], ["Sc", 0.6633, 0.1266, 0.5249], ["Sc", 0.7203, 0.49, 0.6863], ["Sc", 0.7373, 0.0457, 0.6275], ["N", 0.8999, 0.5395, 0.7206], ["O", 0.075, 0.336, 0.8123], ["Sc", 0.2773, 0.8876, 0.5957], ["Si", 0.8996, 0.334, 0.5095], ["Sc", 0.842, 0.7926, 0.5909], ["N", 0.3185, 0.6246, 0.7074], ["Si", 0.8777, 0.3913, 0.9178], ["O", 0.3635, 0.3978, 0.9696], ["N", 0.1734, 0.2236, 0.7489], ["N", 0.6184, 0.8826, 0.8571], ["Sc", 0.2629, 0.9184, 0.8291], ["O", 0.0399, 0.5718, 0.5602], ["N", 0.8749, 0.3674, 0.9711], ["O", 0.6783, 0.6644, 0.7157], ["Si", 0.0148, 0.0302, 0.6115], ["O", 0.8931, 0.9116, 0.4621], ["O", 0.8895, 0.8502, 0.702], ["O", 0.7006, 0.3315, 0.7119], ["O", 0.5586, 0.2462, 0.9536], ["O", 0.3612, 0.8744, 0.9933], ["Si", 0.4963, 0.1331, 0.7725], ["O", 0.8832, 0.9745, 0.6038], ["N", 0.2009, 0.7216, 0.6053], ["Sc", 0.4767, 0.0119, 0.6771], ["O", 0.4669, 0.3223, 0.5788], ["Sc", 0.117, 0.239, 0.5512], ["Si", 0.3508, 0.119, 0.5359], ["O", 0.9625, 0.7436, 0.6281], ["N", 0.1199, 0.8001, 0.69], ["Sc", 0.3442, 0.1675, 0.8778], ["Si", 0.033, 0.9954, 0.7903], ["O", 0.7791, 0.2636, 0.4935], ["Sc", 0.9964, 0.3969, 0.7541], ["Si", 0.5801, 0.2831, 0.6088], ["N", 0.2752, 0.7809, 0.4956], ["Si", 0.595, 0.7546, 0.7435], ["O", 0.9247, 0.2392, 0.7412], ["O", 0.2828, 0.1505, 0.5788], ["O", 0.9545, 0.8183, 0.8664], ["Si", 0.9755, 0.4954, 0.678], ["Sc", 0.2132, 0.7136, 0.7394], ["N", 0.0054, 0.0139, 0.9116], ["O", 0.6352, 0.0807, 0.7614], ["O", 0.6482, 0.0349, 0.9571], ["N", 0.1277, 0.0854, 0.8184], ["O", 0.9015, 0.2697, 0.8916], ["O", 0.4069, 0.3314, 0.8875], ["Sc", 0.4312, 0.5845, 0.661], ["Si", 0.6311, 0.5171, 0.8897], ["O", 0.0901, 0.855, 0.8021], ["O", 0.7391, 0.7569, 0.4859], ["O", 0.5153, 0.5072, 0.9214], ["Sc", 0.2037, 0.5246, 0.601], ["O", 0.7478, 0.4532, 0.9079], ["O", 0.6297, 0.1159, 0.4584], ["Sc", 0.8437, 0.7162, 0.7359], ["N", 0.7114, 0.8458, 0.765], ["Si", 0.822, 0.8693, 0.5027], ["Si", 0.5565, 0.7644, 0.886], ["Si", 0.5196, 0.9957, 0.8533], ["O", 0.2707, 0.5141, 0.9042], ["N", 0.4141, 0.1237, 0.7282], ["N", 0.4438, 0.0588, 0.8135], ["Sc", 0.7825, 0.8672, 0.8246], ["Sc", 0.1086, 0.5948, 0.916], ["Si", 0.5347, 0.8167, 0.6012], ["O", 0.0322, 0.0171, 0.6626], ["O", 0.0861, 0.5746, 0.6577], ["N", 0.3135, 0.4542, 0.6434], ["N", 0.3246, 0.5752, 0.5507], ["Sc", 0.1822, 0.4907, 0.8194], ["N", 0.6863, 0.1863, 0.5886], ["O", 0.0727, 0.1874, 0.9698], ["O", 0.4752, 0.913, 0.4757], ["Si", 0.4592, 0.6379, 0.5583], ["O", 0.1196, 0.9593, 0.5904], ["Sc", 0.8311, 0.3009, 0.6131], ["Si", 0.2963, 0.2137, 0.7197], ["Si", 0.1131, 0.092, 0.9368], ["Si", 0.0192, 0.9093, 0.6991], ["O", 0.3884, 0.9535, 0.873], ["Sc", 0.7763, 0.1815, 0.7167], ["O", 0.1992, 0.9989, 0.9598], ["O", 0.5447, 0.485, 0.6906], ["N", 0.5424, 0.6545, 0.6069], ["O", 0.2197, 0.3692, 0.5683], ["O", 0.6579, 0.6594, 0.8863], ["N", 0.4925, 0.794, 0.9323], ["Si", 0.6474, 0.5394, 0.5863], ["N", 0.6625, 0.4147, 0.616], ["N", 0.5059, 0.2201, 0.6504], ["Si", 0.4132, 0.6719, 0.8095], ["N", 0.4628, 0.791, 0.5516], ["O", 0.3103, 0.7661, 0.7948], ["O", 0.4094, 0.0807, 0.9375], ["O", 0.8772, 0.4523, 0.6456], ["N", 0.0465, 0.762, 0.9395], ["Si", 0.9108, 0.516, 0.5523], ["O", 0.1093, 0.6274, 0.4708], ["O", 0.8382, 0.1722, 0.6595], ["O", 0.5241, 0.6768, 0.7777], ["O", 0.1829, 0.8701, 0.8832], ["N", 0.5623, 0.5351, 0.5396], ["N", 0.7838, 0.5952, 0.5677], ["O", 0.4878, 0.1342, 0.5273], ["O", 0.3997, 0.4006, 0.4683], ["O", 0.2884, 0.2763, 0.8236], ["O", 0.6791, 0.0217, 0.6902], ["Si", 0.1688, 0.2246, 0.8006], ["Sc", 0.0557, 0.168, 0.7033], ["O", 0.274, 0.2066, 0.5031], ["Sc", 0.1689, 0.6792, 0.5326], ["O", 0.0954, 0.6387, 0.8426], ["O", 0.3499, 0.3486, 0.723], ["O", 0.3251, 0.9753, 0.5348], ["O", 0.359, 0.5359, 0.8114], ["Si", 0.0962, 0.7241, 0.644], ["Sc", 0.3376, 0.9059, 0.9302], ["Sc", 0.7119, 0.5851, 0.5039], ["N", 0.5264, 0.8728, 0.7205], ["O", 0.5612, 0.1098, 0.8832], ["O", 0.1807, 0.162, 0.8987], ["O", 0.9823, 0.485, 0.9069], ["Sc", 0.5209, 0.3188, 0.7066], ["O", 0.2385, 0.1913, 0.6733], ["O", 0.5914, 0.4618, 0.8458], ["Si", 0.3864, 0.4426, 0.9195], ["Si", 0.0144, 0.7483, 0.8274], ["Si", 0.3902, 0.862, 0.5107], ["O", 0.8993, 0.7269, 0.7986], ["O", 0.1415, 0.5892, 0.9802], ["O", 0.1405, 0.5293, 0.7623]]}, "definitions": "The barrier for holes is the channel's valence edge less the insulator's, and that for electrons is the insulator's conduction edge less the channel's. By our own rule, the glass's valence edge passes over one filled level for every 20 anions, which in oxides usually puts it 0.2 to 0.7 eV under the highest, and with nitrogen can put it further. Its conduction edge passes over up to as many empty levels that are spread over fewer than ten atoms.", "run_times": ["r²SCAN and HSE06 on the channel's crystal in our DFT code (8 atoms): 41 s on 16 vCPUs (AMD EPYC).", "melt, quench and vibrations of the glass with PET-MAD, 6 runs (116 atoms): 2,148 to 4,333 s each on 4 vCPUs (AMD EPYC).", "r²SCAN relaxation of the glass in our DFT code, 6 runs (116 atoms): 137 to 401 s each on 16 vCPUs (AMD EPYC, Intel Xeon).", "levels of the glass in our DFT code, once with HSE06 and twice with dielectric-dependent PBE0, 6 runs (116 atoms): 233 to 393 s each on 16 vCPUs (AMD EPYC, Intel Xeon).", "melt and quench of the insulator on the channel with PET-MAD, 10 runs (245 atoms): 622 to 1,292 s each on 16 vCPUs (AMD EPYC, Intel Xeon).", "r²SCAN relaxation of the stack in our DFT code, 10 runs (245 atoms): 180 to 632 s each on 16 vCPUs (AMD EPYC, Intel Xeon)."]}